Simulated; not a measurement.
{"formula": "RbHo2Cu3S5", "space_group": "Cmcm", "property": "band gap", "method": {"name": "HSE06, without phonons or spin–orbit coupling", "program": "our DFT code", "known_error": "In our tests on 80 compounds of Cu or Ag, HSE06 missed the measured gap by 0.35 eV on average, and was usually too narrow."}, "notes": ["Real 4f levels can lie within the gap, and absorb light below it.", "Coordinates of k are in the reciprocal axes of the conventional cell.", "The remaining notes are on the crystal's structure and ground state.", "Ho is calculated as trivalent, with its 4f electrons held in the core, so their moment and levels are left out. Its PAW file is pslibrary's, regenerated with an added f projector that was set by agreement with VASP."], "structure": {"cell": {"a": 3.922, "b": 13.843, "c": 16.447}, "sites": [["Rb", "4c", 0, 0.0653, 0.25], ["Ho", "8f", 0, 0.1928, 0.5932], ["Cu", "4c", 0, 0.3459, 0.25], ["Cu", "8f", 0, 0.4174, 0.5368], ["S", "4c", 0, 0.7624, 0.25], ["S", "8f", 0, 0.167, 0.0688], ["S", "8f", 0, 0.4382, 0.1136]], "relaxed_in": "r²SCAN", "starting_structure": "a measured one from the Crystallography Open Database"}, "values": {"band_gap_eV": 2.45, "gap_type": "indirect", "valence_top_at": "Γ", "conduction_bottom_at": "zone-boundary point k = (0, 1, 0)", "least_direct_gap_eV": 2.51, "least_direct_gap_at": "zone-boundary point k = (0, 1, 0)"}, "ground_state": {"method": "r²SCAN", "program": "our DFT code", "energy_above_hull_meV_per_atom": 0, "band_gap_eV": 1.71, "magnetic_order_without_4f_moments": "none"}, "run_times": {"this_property": ["Our DFT code, HSE06 single point with band energies (22 atoms, 24 k-points, bands at 4 k-points): 4.8 min on 16 vCPUs (AMD EPYC)."]}}